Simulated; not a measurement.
{"formula": "Eu4Cl9", "space_group": "C2/c", "property": "relaxed structure and formation energy", "method": {"name": "r²SCAN+rVV10", "program": "dft"}, "notes": ["The hull is built from a list of measured and predicted phases of these elements, in the same method. Most of those were relaxed by a learned potential and then loosely by DFT, which in a few left the potential's cell as it was.", "The states at the Fermi level are averaged over about 0.1 eV.", "A label such as Eu1 counts that element's sites, in the structure's order.", "Our list of phases has no other structure of this formula, so none was compared.", "r²SCAN puts Eu's filled 4f levels too high, which narrows the gap of a compound of divalent Eu or closes it, and its volume can be 5% too small.", "Going by its formulas, the lowest mixture of competing phases holds more trivalent Eu than the crystal does. r²SCAN binds that ion too weakly, and so puts the crystal too low against that mixture, by up to about 50 meV per atom.", "Without a U, r²SCAN+rVV10 can turn an insulating oxide or halide with moments into a metal."], "caution": "Some of these results are doubtful; see the notes after them.", "values": {"formation_energy_eV_per_atom": -2.82, "energy_above_hull_meV_per_atom": 0, "cohesive_energy_eV_per_atom": 4.47, "band_gap_eV": 0.0, "states_at_fermi_level_per_eV_per_atom": 1.31, "unenhanced_sommerfeld_coefficient_mJ_per_K2_per_mol_of_atoms": 3.09, "density_g_per_cm3": 4.58, "volume_Å3_per_atom": 25.86, "magnetic_order": "ferromagnetic", "kind_of_order_is_decided_in_this_method": false, "net_moment_μB_per_formula_unit": 27.0, "dimensions_of_bonding": 3, "is_polar": false, "nearest_neighbours_Å": {"Eu–Cl": 2.82}, "neighbours": {"Eu1": "8 Cl at 2.82 to 3.10 Å", "Eu2": "7 Cl at 2.84 to 2.99 Å", "Cl1": "4 Eu (2 at 2.90 and 2 at 2.96 Å)", "Cl2": "3 Eu (2 at 2.82 and 1 at 3.10 Å)", "Cl3": "4 Eu at 2.94 to 3.02 Å", "Cl4 and Cl5": "3 Eu at 2.84 to 2.89 Å"}, "lowest_mixture_of_other_formulas": [{"formula": "Eu6Cl13", "space_group": "C2/c", "share_of_atoms": 0.731, "formation_energy_eV_per_atom": -2.831, "structure_is_by_analogy": true}, {"formula": "Eu2Cl5", "space_group": "C2/c", "share_of_atoms": 0.269, "formation_energy_eV_per_atom": -2.708, "structure_is_by_analogy": true}], "energy_above_that_mixture_meV_per_atom": -22}, "structure": {"cell": {"a": 28.804, "b": 6.653, "c": 7.19, "beta": 102.56}, "sites": [["Eu", "8f", 0.0578, 0.234, 0.0965], ["Eu", "8f", 0.1816, 0.2232, 0.6089], ["Cl", "4e", 0, 0.9349, 0.25], ["Cl", "8f", 0.0472, 0.3681, 0.4567], ["Cl", "8f", 0.1198, 0.062, 0.858], ["Cl", "8f", 0.1491, 0.4168, 0.2493], ["Cl", "8f", 0.2409, 0.0095, 0.398]], "relaxed_in": "r²SCAN+rVV10", "before_relaxation": {"source": "a calculated one from the Open Quantum Materials Database", "space_group": "Pc", "cell": {"a": 7.093, "b": 6.773, "c": 28.115, "beta": 93.13}, "sites": [["Eu", "2a", 0, 0.0177, 0], ["Eu", "2a", 0.0393, 0.0357, 0.2387], ["Eu", "2a", 0.3942, 0.0223, 0.8765], ["Eu", "2a", 0.43, 0.0283, 0.1172], ["Eu", "2a", 0.5014, 0.4613, 0.9985], ["Eu", "2a", 0.5412, 0.4754, 0.2385], ["Eu", "2a", 0.8941, 0.4584, 0.8772], ["Eu", "2a", 0.9302, 0.471, 0.115], ["Cl", "2a", 0.0685, 0.1429, 0.6025], ["Cl", "2a", 0.0738, 0.1834, 0.4102], ["Cl", "2a", 0.1168, 0.2299, 0.8162], ["Cl", "2a", 0.2033, 0.2943, 0.9372], ["Cl", "2a", 0.2161, 0.3041, 0.0573], ["Cl", "2a", 0.2285, 0.3094, 0.1779], ["Cl", "2a", 0.3198, 0.2429, 0.2988], ["Cl", "2a", 0.3583, 0.1718, 0.7053], ["Cl", "2a", 0.3655, 0.1499, 0.5088], ["Cl", "2a", 0.5655, 0.3588, 0.6026], ["Cl", "2a", 0.5705, 0.3381, 0.409], ["Cl", "2a", 0.6182, 0.2531, 0.8157], ["Cl", "2a", 0.7037, 0.1819, 0.9372], ["Cl", "2a", 0.7144, 0.1831, 0.0579], ["Cl", "2a", 0.7287, 0.1982, 0.1784], ["Cl", "2a", 0.8225, 0.2743, 0.2993], ["Cl", "2a", 0.8596, 0.32, 0.7035], ["Cl", "2a", 0.8657, 0.373, 0.509]]}}, "notes_on_the_results": {"notes": ["DFT reaches this structure both by itself and after a learned potential has taken the relaxation's first steps. No distortion of lower symmetry was looked for, except any that an order of spins or orbitals brings, so the crystal may be unstable against one.", "The crystal's relaxation began in space group Pc with 52 atoms in the primitive cell, and ended within 0.03 Å of the higher symmetry of space group C2/c.", "Through its 8 Cl, Eu1 shares a face with 1 Eu, edges with 6 Eu, and corners with 5 Eu. Through its 7 Cl, Eu2 shares edges with 5 Eu, and corners with 6 Eu.", "The formation energy is relative to distorted bcc Eu (antiferromagnetic in r²SCAN+rVV10) and Cl₂ molecules.", "The magnetic order is undecided, since the lowest states are too close to rank with confidence.", "Any gap is under 0.05 eV. Its Fermi level lies less than 0.1 eV below a gap of about 2.5 eV, with 2 holes between them for every 26 atoms.", "r²SCAN+rVV10 can choose the wrong magnetic order in a metal."], "on_the_method": {"known_error": "On compounds with a large volume per atom in our tests, it missed measured formation enthalpies by 0.06 eV per atom and volumes by 1.7% on average. Its competing phases and elements may have used any of our builds. Put on one zero, their energies agreed within 0.13 meV per atom in nine of ten, but about one magnetic run in fifty ended in another state."}}, "run_times": {"relaxation_and_ground_state": ["The learned potential PET-OMat, first guess at the structure, which DFT may not use (52 atoms): 13 s on 4 vCPUs (AMD EPYC).", "r²SCAN+rVV10 single point, 87 runs (spin-polarised): from 46 s (52 atoms, 18 k-points, light settings) to 6.6 min (52 atoms, 72 k-points) on 16 vCPUs, summing to 2.9 h.", "r²SCAN+rVV10 relaxation, 10 runs (spin-polarised): from 2.7 min to 19 min (both of those: 52 atoms, 32 k-points, 6 steps) on 16 vCPUs, summing to 84 min.", "r²SCAN+rVV10 single point with band energies, 3 runs (26 atoms, 144 k-points, spin-polarised): from 3.0 min (bands at 15 k-points) to 4.5 min (bands at 110 k-points) on 16 vCPUs (Intel Xeon), summing to 11 min.", "Together these used 71 vCPU-hours."]}}